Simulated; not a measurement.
{"formula": "SrCoIrP2", "space_group": "I-4m2", "property": "orbital make-up of the electronic states", "method": {"name": "r²SCAN, with Löwdin's projections of the states", "program": "our DFT code", "known_error": "In our tests on 61 crystals, our DFT code and VASP agreed within 0.05 eV on a centre and 1 point on a share nine times in ten, but another choice of orbitals often changes a share by 10 to 60% of itself, and typically moves a centre by 0.1 eV, or by 0.3 for an early metal's d and 0.7 for a metal's p."}, "notes": ["Our DFT code projects the states on free atoms' orbitals, made orthogonal by Löwdin's method, and our own script averages over energy, so counts and shares are approximate.", "A shell's centre is the mean energy of the middle 80% of its filled states, over all its element's atoms, and its marks are the means around their 10% and 90% points. Its count includes its share of the bonds, so a formally empty shell has one too.", "Energies are from the Fermi level, and states are counted down to −12 eV, or −17 for P 3p. A shell may have gaps between its marks, so its centre is a mean and needn't be a level. Weight in a distant band can pull a mark far out, and the centre too.", "Densities of states are of both spins, and are converged to about 5%, except beside narrow peaks and in dips. Those at the Fermi level are averaged over about 0.1 eV, so beside a steep edge they take in its tail.", "The rest of the states lies in shells that aren't named, such as most elements' outer s, or in no orbital, as between the atoms. Most metals' empty p shells aren't projected on, so their neighbours' counts and shares take in part of that weight.", "The empty d shell of Sr is projected on for the shares, and not for the counts.", "The d shell of Sr is wide enough to take in part of the neighbours' states, so its weight at the Fermi level can be too high.", "These states are calculated without spin–orbit coupling, which would split Ir 5d.", "The remaining notes are on the crystal's structure and ground state.", "r²SCAN puts the magnetic metals Cr, Fe and Co too low in energy beside many of their compounds, so one that has been made can seem unstable, most of all where that element is among its competing phases."], "structure": {"cell": {"a": 3.81, "c": 12.089}, "sites": [["Sr", "2a", 0, 0, 0], ["Co", "2c", 0, 0.5, 0.25], ["Ir", "2d", 0, 0.5, 0.75], ["P", "4e", 0, 0, 0.3551]], "relaxed_in": "r²SCAN", "starting_structure": "a calculated one from the Alexandria database"}, "values": {"filled_shells": {"Co 3d": {"electrons_per_atom": 7.9, "centre_eV": -2.31, "lower_mark_eV": -4.6, "upper_mark_eV": -1.1}, "Ir 5d": {"electrons_per_atom": 7.8, "centre_eV": -4.45, "lower_mark_eV": -6.7, "upper_mark_eV": -1.7}, "P 3p": {"electrons_per_atom": 3.9, "centre_eV": -4.87, "lower_mark_eV": -7.0, "upper_mark_eV": -1.5}}, "states_at_the_fermi_level_per_eV_per_atom": 0.44, "mean_states_per_eV_per_atom_in_ranges_from_the_fermi_level": {"−1.5 to 0 eV": 0.42, "−0.3 to 0 eV": 0.41, "0 to 0.3 eV": 0.62, "0 to 1.5 eV": 0.65}, "shares_at_the_fermi_level_percent": {"Co 3d": 26, "P 3p": 26, "Sr 4d": 18, "Ir 5d": 16, "the rest": 14}, "states_at_the_fermi_level_per_eV_per_atom_of_its_element": {"Sr 4d": 0.4, "Co 3d": 0.58, "Ir 5d": 0.35, "P 3p": 0.28}}, "ground_state": {"method": "r²SCAN", "program": "our DFT code", "energy_above_hull_meV_per_atom": 71, "magnetic_order": "none"}, "notes_on_the_results": {"notes": ["Within 1.5 eV of the Fermi level the density of states, per eV and atom and averaged over about 0.1 eV, is highest (0.92) at +0.70 eV. It stays above half of that from +0.03 to +1.23 eV. Within 1.5 eV of the Fermi level it is lowest (0.27) at −0.65 eV."]}, "run_times": {"this_property": ["Our DFT code, r²SCAN single point with density of states, 2 runs (5 atoms, 10×10×10 k-mesh, 18×18×18 k-mesh for the density of states): 17 to 19 s each on 16 vCPUs (AMD EPYC).", "Of these, the runs added for the analysis of the shells (methods run: r²SCAN) used 4.5 vCPU-minutes.", "Of these, the runs added for the analysis of the Fermi level (methods run: r²SCAN) used 5.1 vCPU-minutes.", "A calculation may also rest on runs that weren't added for it."]}}